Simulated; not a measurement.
{"formula": "KZn4P3", "space_group": "R-3m", "property": "point defect", "of": {"defect": "Al on Zn's site", "site": ["Zn", "6c", 0, 0, 0.4134]}, "method": {"name": "DD-RSH-CAM supercell at one k-point, with the atoms held where r²SCAN left them after a search in PBEsol, and corrected for its size", "program": "VASP 6.6.1, with our DFT code for the band gap and the permittivities, and pydefect 0.10.1 for the correction", "known_error": "Seventeen donors' levels were 0.19 eV from measured ones on average, but the six deeper than 0.1 eV were 0.4 off and the worst 1.7."}, "notes": ["Charges from +1 to −1 were calculated, in a supercell of 56 atoms whose images lie 10.6 Å apart. There, at one mean-value k-point, away from Γ, VASP relaxed eleven defect structures with PBEsol, and then, with r²SCAN, the best at each charge that the defect held. A relaxation stops, often at its first step in the second functional, once it is predicted to gain under 4 meV more in the first or 8 meV in the second, and that gain is counted. One that runs out of steps may have up to 50 meV left. The size correction (after Kumagai and Oba) uses a static permittivity of 18 to 29 by axis. Of two sites it is on the one that is lowest at a charge of +1, by 0.33 eV in PBEsol. Its other charges were started only there, and on another site its levels may differ.", "Only the nearest neighbours are listed, so longer bonds may be left out.", "A shallow level's depth isn't the hybrid's own, since the model takes its mass and permittivity from the study in r²SCAN."], "caution": "Some of these results are doubtful; see the notes after them.", "structure": {"cell": {"a": 4.015, "c": 34.23}, "sites": [["K", "3a", 0, 0, 0], ["Zn", "6c", 0, 0, 0.1964], ["Zn", "6c", 0, 0, 0.4134], ["P", "3b", 0, 0, 0.5], ["P", "6c", 0, 0, 0.265]], "relaxed_in": "r²SCAN", "starting_structure": "a measured one from the Crystallography Open Database"}, "values": {"host_band_gap_eV": 1.41, "stable_charges": [1, 0], "further_charges_may_be_stable": true, "transition_levels": [{"charges": "+1/0", "above_valence_band_eV": 1.41, "below_conduction_band_eV": 0.0, "kind": "shallow donor"}]}, "ground_state": {"method": "r²SCAN", "program": "our DFT code", "energy_above_hull_meV_per_atom": 0, "magnetic_order": "none"}, "notes_on_the_results": {"notes": ["VASP then ran DD-RSH-CAM on two of the defect's structures and on the perfect cell, with the atoms held. Those are the states that were stable in r²SCAN or might become so, and the hybrid hasn't tested any other charge. The valence-band top is the perfect cell's highest level, moved by r²SCAN's step from its k-point to the true top, and the gap of 1.4 eV is DD-RSH-CAM's by our DFT code. DD-RSH-CAM's share of exact exchange falls from 100% at short range to 11% at long range, which is the inverse of the crystal's electronic permittivity, and is half way between at 0.4 Å.", "As the Fermi level rises through the gap, the defect's charge goes from +1 to 0. (+1/0) is shallow: no deeper state of its electron was found, and a hydrogen-like model with a calculated band mass of 0.34 free-electron masses binds it by under 0.01 eV. No negative state was found to be stable in the gap.", "Counting from the valence-band top, the study from r²SCAN's energies, in HSE06's gap of 1.2 eV, has (+1/0) shallow, under 0.01 eV from the conduction-band bottom by a hydrogen-like model.", "At a charge of +1, it has 4 P at 2.36 to 2.45 Å, where Zn had 3 P at 2.35 Å, and lies 0.3 Å off the site.", "In DD-RSH-CAM some of the charge is in a band at a charge of 0, so that state is left out.", "At a charge of −1 the extra electrons spread widely from each of the search's usual starting structures that settled in PBEsol, whose conduction band lies too low. So four distorted starting structures were relaxed again at a k-point where that band lies 0.28 eV higher. None gave a settled structure with those electrons localised in the gap. A DX centre isn't ruled out.", "These further numbers aren't settled. A state at a charge of 0 isn't counted, since some of the charge is in a band. If it is counted, then by DD-RSH-CAM's own states, at +1 and 0, (+1/0) lies 0.25 eV below the conduction-band bottom. The energy of so spread an electron depends on the cell. At its one k-point, the perfect crystal's lowest empty level lies 0.14 eV above the conduction-band bottom, and the electron gains up to 0.20 eV by exchange with itself.", "The remaining notes are on the crystal's structure and ground state.", "Learned potentials relaxed some other structures of this formula and put them higher, and DFT didn't calculate them, so one may still be lower.", "At its size, the gap in r²SCAN is typically 20 to 40% too narrow, by our tests, and can be under half the real one."]}, "run_times": {"this_property": ["Our DFT code, r²SCAN DFPT permittivity and Born charges with their ground state (8 atoms, 169 k-points, 512-point k-mesh for the density and further k-points of its own for the field's response): 44 s on 16 vCPUs (AMD EPYC).", "Our DFT code, RPA@r²SCAN dielectric matrix at one q-point with its ground state (8 atoms, 4 k-points, 665 empty bands, 150 eV screening cutoff): 12 s on 16 vCPUs (Intel Xeon).", "Our DFT code, DD-RSH-CAM single point (8 atoms, 98 k-points): 33 s on 16 vCPUs (Intel Xeon).", "Our DFT code, DD-RSH-CAM's screened stand-in single point with band energies (8 atoms, 98 k-points, bands at 1 k-point): 22 s on 16 vCPUs (AMD EPYC).", "Our DFT code, r²SCAN single point (8 atoms, 100 k-points): 7 s on 4 vCPUs (Intel Xeon).", "Our DFT code, HSE06 single point with band energies (8 atoms, 98 k-points, bands at 1 k-point): 18 s on 16 vCPUs (AMD EPYC).", "Our DFT code, r²SCAN single point with band energies (8 atoms, 98 k-points, bands at 4 k-points): 7 s on 4 vCPUs (Intel Xeon).", "Our DFT code, r²SCAN DFPT Γ-point phonons, permittivity and Born charges with their ground state (8 atoms, 169 k-points, 512-point k-mesh for the density and further k-points of its own for the field's response): 2.1 min on 16 vCPUs (Intel Xeon).", "pydefect, finite-size charge corrections, 11 runs: 2 to 3 s each on 4 vCPUs, summing to 27 s.", "Its runs, timed or not, include those on the perfect crystal, and the semilocal search for the defect's structures."]}}